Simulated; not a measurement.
{"formula": "Ag2HgCl2F2", "space_group": "C2/m", "property": "band gap", "method": {"name": "HSE06, without phonons or spin–orbit coupling, but for the values that name the coupling", "program": "dft", "known_error": "In our tests on 80 compounds of Cu or Ag, HSE06 missed the measured gap by 0.35 eV on average, and was usually too narrow."}, "notes": ["The change that spin–orbit coupling makes to the gap is from HSE06 made self-consistent with it.", "Coordinates of k are in the reciprocal axes of the conventional cell."], "structure": {"cell": {"a": 12.819, "b": 3.854, "c": 6.232, "beta": 114.61}, "sites": [["Ag", "4i", 0.2215, 0, 0.725], ["Hg", "2a", 0, 0, 0], ["Cl", "4i", 0.4024, 0, 0.1765], ["F", "4i", 0.1655, 0, 0.3119]], "relaxed_in": "r²SCAN", "starting_structure": "a calculated one from the Alexandria database"}, "values": {"band_gap_eV": 2.09, "gap_type": "indirect", "valence_top_at": "zone-boundary point k = (1, 0, −0.5)", "conduction_bottom_at": "Γ", "least_direct_gap_eV": 2.13, "least_direct_gap_at": "Γ", "band_gap_with_spin_orbit_eV": 2.05, "least_direct_gap_with_spin_orbit_eV": 2.1}, "ground_state": {"method": "r²SCAN", "program": "dft", "energy_above_hull_meV_per_atom": 50, "band_gap_eV": 1.01, "band_gap_with_spin_orbit_eV": 0.97, "magnetic_order": "none"}, "run_times": {"this_property": ["HSE06 single point with band energies, 2 runs (7 atoms): 16 s (36 k-points, bands at 1 k-point) and 35 s (135 k-points, bands at 6 k-points) on 16 vCPUs (Intel Xeon).", "HSE06+SOC single point with band energies (7 atoms, 36 k-points, bands at 1 k-point): 40 s on 16 vCPUs (Intel Xeon).", "Together these used 24 vCPU-minutes."]}}